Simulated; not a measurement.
{"formula": "Ni8N", "space_group": "Fm-3m", "property": "surface energy and work function", "of": {"face": "(1 0 0)", "terminations": ["4 Ni, with Ni4N at 1.79 Å beneath it as cut", "Ni4N, with 4 Ni at 1.79 Å beneath it as cut"]}, "method": {"name": "r²SCAN on a slab", "program": "dft", "known_error": "In our r²SCAN tests on four faces of Fe and Ni, work functions were 0.25 to 1.0 eV too low, and Fe's mean surface energy matched measurement; other magnets' are untested."}, "notes": ["The slab was started in the crystal's magnetic order, and no other was tried at the face.", "The surface stress is rough: in our test on one face of a metal, it went from 0.8 to 1.9 N/m with the mesh and the thickness.", "The moments are sizes, for each element's outermost atoms, however deep those lie. Each is within a sphere whose radius is about 0.4 of its atom's shortest bond, so a change in that bond at the face changes the value by that alone.", "The cut breaks 62.6 Ni–Ni (2.45 to 2.60 Å) and 3.9 Ni–N (1.84 Å) bonds per nm², for the two new faces together.", "The slab's two sides differ, so its energy and stress are their means, and any pair of numbers is in the order of the terminations.", "The slab is bare and stoichiometric. A learned potential (PET-OMat) chose its cut and starting positions, from which r²SCAN relaxed it, with its middle held. A reconstruction may have been missed, and no other thickness was tried.", "The remaining notes are on the crystal's structure and ground state.", "r²SCAN can give a metal moments that are too large, or that the real one lacks, and can choose the wrong order."], "structure": {"cell": {"a": 7.147}, "sites": [["Ni", "8c", 0.25, 0.25, 0.25], ["Ni", "24e", 0.2576, 0, 0], ["N", "4a", 0, 0, 0]], "relaxed_in": "r²SCAN", "starting_structure": "a guess, made by putting other elements into another crystal's structure, and relaxing or resizing it with learned potentials", "slab": {"atoms": 27, "thickness_A": 10.7, "surface_cell": {"a": 5.05, "b": 5.05, "gamma": 90.0}}}, "values": {"mean_surface_energy_J_per_m2": 2.04, "work_function_eV": [4.67, 5.08], "mean_tensile_surface_stress_averaged_over_directions_N_per_m": 2.7, "outer_atoms_move_out_from_slab_middle_A": [{"Ni": -0.06}, {"Ni": -0.08, "N": 0.15}], "moment_within_spheres_of_topmost_atoms_μB": [{"Ni": {"least": 0.13, "greatest": 0.88}}, {"Ni": 0.43}], "their_moment_within_spheres_in_the_crystal_μB": [{"Ni": {"least": 0.34, "greatest": 0.84}}, {"Ni": 0.34}]}, "ground_state": {"method": "r²SCAN", "program": "dft", "energy_above_hull_meV_per_atom": 79, "magnetic_order": "ferromagnetic"}, "notes_on_the_results": {"notes": ["The remaining notes are on the crystal's structure and ground state.", "The crystal's relaxation began in space group I4/mmm with 9 atoms in the primitive cell, and ended within 0.03 Å of the higher symmetry of space group Fm-3m."]}, "run_times": {"this_property": ["The learned potential PET-OMat, first guess at the structure, which DFT may not use (9 atoms): 8 s on 4 vCPUs (AMD EPYC).", "The learned potential PET-OMat, screening and relaxations of candidate slabs, 3 runs (at most 96 atoms): from 38 s (1 face) to 2.2 min (7 faces) on 16 vCPUs (AMD EPYC), summing to 3.5 min.", "r²SCAN relaxation in a fixed cell, 5 runs (spin-polarised, cell with vacuum): from 46 s (27 atoms, 64 k-points, 4 steps) to 3.2 min (45 atoms, 48 k-points, 5 steps) on 16 vCPUs, summing to 8.9 min.", "r²SCAN single point, 6 runs (spin-polarised): from 42 s (27 atoms, 121 k-points, cell with vacuum) to 5.8 min (45 atoms, 88 k-points, cell with vacuum) on 16 vCPUs, summing to 22 min.", "r²SCAN single point, 3 runs (9 atoms, spin-polarised): from 2.6 min (2,299 k-points) to 10 min (2,288 k-points) on 4 vCPUs (Intel Xeon), summing to 18 min.", "Together these used 10 vCPU-hours.", "These runs were for 5 cuts of its faces together."]}}